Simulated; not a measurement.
{"formula": "YbPO4", "space_group": "I4_1/a", "property": "relaxed structure and formation energy", "method": {"name": "r²SCAN", "program": "our DFT code", "known_error": "On oxides and halides in our tests, it missed measured formation enthalpies by 0.07 eV per atom and volumes by 1% on average. Its competing phases and elements may have used any of our builds. Put on one zero, their energies agreed within 0.13 meV per atom in nine of ten, but about one magnetic run in fifty ended in another state."}, "notes": ["A learned potential took the relaxation's first steps, and DFT finished it. No distortion of lower symmetry was looked for, except any that an order of spins or orbitals brings, so the crystal may be unstable against one.", "The values with spin–orbit coupling rest on a further run, with no atom moved and the spins started along c. All the others leave it out. In our tests on six compounds, our DFT code and VASP differed by 0.01 eV per atom on average in the coupling's effect on the formation energy.", "The hull is built from a list of measured and predicted phases of these elements, in the same method. Most of those were relaxed by a learned potential and then loosely by DFT, which in a few left the potential's cell as it was.", "The formation energy is relative to fcc Yb, black P (measured enthalpies usually start from red P or else from white P, which lies higher) and O₂ molecules.", "A real form can lie above another if it is made at high pressure or temperature. DFT can also misrank two forms, as r²SCAN puts rutile above anatase, and hcp Co above bcc.", "r²SCAN binds trivalent Yb too weakly, by about 0.6 eV for each Yb atom beyond its usual error, and divalent YbCl₂ by 0.4, in our tests against measurement. It also puts Yb's filled 4f levels too high, which narrows the gap of a compound of divalent Yb or closes it.", "Beside the open 4f shell of trivalent Ce, Eu or Yb, the gap in r²SCAN usually opens at the 4f levels, and was 4 to 8 times too narrow in our tests on five oxides.", "With spin–orbit coupling a gap in r²SCAN is usually too narrow, so it needn't be nearer the real one than the gap without.", "r²SCAN can choose the wrong magnetic order, or give one to a crystal that really has none."], "caution": "Some of these results are doubtful; see the notes after them.", "values": {"formation_energy_eV_per_atom": -3.013, "energy_above_hull_meV_per_atom": 66, "cohesive_energy_eV_per_atom": 5.81, "band_gap_eV": 0.57, "gap_is_direct": false, "least_direct_gap_eV": 0.59, "density_g_per_cm3": 7.07, "volume_Å3_per_atom": 10.49, "magnetic_order": "ferromagnetic", "kind_of_order_is_decided_in_this_method": false, "net_moment_μB_per_formula_unit": 1.0, "formation_energy_with_spin_orbit_eV_per_atom": -3.001, "band_gap_with_spin_orbit_eV": 0.0, "dimensions_of_bonding": 3, "is_polar": false, "nearest_neighbours_Å": {"P–O": 1.55, "Yb–O": 2.32}, "neighbours": {"Yb": "8 O (4 at 2.32 and 4 at 2.37 Å) [YbO₈ triangular dodecahedron]", "P": "4 O at 1.55 Å", "O": "1 P at 1.55 Å and 2 Yb at 2.32 and 2.37 Å"}, "shortest_distances_of_other_pairs_Å": {"Yb–Yb": 3.65}, "lowest_mixture_of_other_formulas": [{"formula": "Yb2P4O13", "space_group": "C222_1", "share_of_atoms": 0.792, "formation_energy_eV_per_atom": -2.77, "structure_is_from": "the Materials Project"}, {"formula": "Yb2O3", "space_group": "Ia-3", "share_of_atoms": 0.208, "formation_energy_eV_per_atom": -3.469, "structure_is_from": "the Materials Project"}], "energy_above_that_mixture_meV_per_atom": -98}, "measured": ["Measured on YbPO4 (I41/amd): formation enthalpy -3.346 eV/atom (powder, 298 K, oxide-melt drop solution calorimetry).", "Measured on YbPO4 (I41/amd): formation enthalpy -1937 kJ/mol, or -3.346 eV/atom (powder, 298 K, oxide-melt drop solution calorimetry).", "Measured on YbPO4 (I41/amd): volume 11.52 Å³/atom (diffraction)."], "structure": {"origin_choice": 2, "cell": {"a": 4.781, "c": 11.015}, "sites": [["Yb", "4a", 0, 0.25, 0.125], ["P", "4b", 0, 0.25, 0.625], ["O", "16f", 0.1278, 0.0076, 0.6998]], "relaxed_in": "r²SCAN", "before_relaxation": {"source": "a calculated one from the Materials Project", "space_group": "I4_1/a", "origin_choice": 2, "cell": {"a": 4.895, "c": 11.393}, "sites": [["Yb", "4a", 0, 0.25, 0.125], ["P", "4b", 0, 0.25, 0.625], ["O", "16f", 0.1127, 0.0073, 0.698]]}}, "notes_on_the_results": {"notes": ["The lowest orders that were compared lie within 1 meV per magnetic atom of each other, so in this method the crystal would order only below about 10 K, if at all, unless other pairs of spins couple more strongly.", "Through its 8 O, Yb shares edges with 4 Yb, and corners with 8 P. Through its 4 O, P shares corners with 8 Yb.", "The crystal lies 66 meV per atom above another structure of this formula, a measured one (COD 9001660) in space group I4_1/amd. That structure has a formation energy of −3.079 eV per atom and 11.6 Å³ per atom, and is listed with 12 atoms in its primitive cell. On its own mesh of k-points, that structure's gap is 0.8 eV in r²SCAN (a full calculation may find another magnetic order, and a gap that differs by about 1 eV).", "The relaxed crystal is itself among the listed phases, one from the Materials Project, and the Materials Project or the COD lists a sample in its space group.", "The magnetic order is undecided, since the lowest states are too close to rank with confidence.", "The gap depends on the order: in r²SCAN and on the same k-points, another state, with opposed spins and no net moment, has a gap that is 0.06 eV wider.", "The band gap is indirect, from a point near k = (0.05, 0.31, 0) to Γ. Both edges of the gap belong to the minority spin. The least direct gap within one spin lies at a point near k = (0.03, 0.3, 0). Here k is in the reciprocal axes of the conventional cell.", "With spin–orbit coupling it has no gap, as the valence and conduction bands, of both spins together, touch."]}, "run_times": {"relaxation_and_ground_state": ["Our DFT code, r²SCAN single point (12 atoms, 75 k-points, spin-polarised): 19 s on 4 vCPUs (AMD EPYC).", "Our DFT code, r²SCAN relaxation (12 atoms, 288 k-points, spin-polarised, 6 steps): 16 s on 16 vCPUs (AMD EPYC).", "Our DFT code, r²SCAN single point, 6 runs (12 atoms): from 9 s (144 k-points, light settings) to 29 s (288 k-points, spin-polarised) on 4 vCPUs (AMD EPYC), summing to 1.8 min.", "Our DFT code, r²SCAN single point, 4 runs (24 atoms, spin-polarised, light settings): from 8 s (72 k-points) to 19 s (108 k-points) on 16 vCPUs (AMD EPYC), summing to 60 s.", "Our DFT code, r²SCAN single point with band energies, 3 runs (12 atoms, 288 k-points, spin-polarised): from 8 s (bands at 15 k-points) to 18 s (bands at 146 k-points) on 16 vCPUs (AMD EPYC), summing to 36 s.", "Our DFT code, r²SCAN single point with band energies (12 atoms, 128 k-points, bands at 19 k-points, spin-polarised): 18 s on 4 vCPUs (AMD EPYC).", "Our DFT code, r²SCAN+SOC single point with band energies (12 atoms, 128 k-points, bands at 19 k-points): 49 s on 16 vCPUs (AMD EPYC).", "Together these used 52 vCPU-minutes."]}}